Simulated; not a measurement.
{"formula": "InAlAs2", "space_group": "R3m", "property": "point defect", "of": {"defect": "interstitial H"}, "method": {"name": "DD-RSH-CAM supercell at one k-point, with the atoms held where r²SCAN+rVV10 left them after a search in PBEsol, and corrected for its size", "program": "VASP 6.6.1, with our DFT code for the band gap and the permittivities, and pydefect 0.10.1 for the correction", "known_error": "Hydrogen's levels were 0.13 eV from measured ones on average in eight semiconductors."}, "notes": ["Charges from +1 to −1 were calculated, in a supercell of 48 atoms whose images lie 11.0 Å apart. There, at one mean-value k-point, away from Γ, VASP relaxed 13 defect structures with PBEsol, and then, with r²SCAN+rVV10, the best at each charge that the defect held. A relaxation stops, often at its first step in the second functional, once it is predicted to gain under 4 meV more in the first or 8 meV in the second, and that gain is counted. One that runs out of steps may have up to 50 meV left. The size correction (after Kumagai and Oba) uses a static permittivity of 12.2.", "Only its likeliest places were calculated, so a lower one may have been missed. Only the nearest neighbours are listed, so longer bonds may be left out."], "caution": "The crystal's structure or ground state is in some doubt; see the notes after the results.", "structure": {"cell": {"a": 4.149, "c": 20.368}, "sites": [["In", "3a", 0, 0, 0], ["Al", "3a", 0, 0, 0.4989], ["As", "3a", 0, 0, 0.1293], ["As", "3a", 0, 0, 0.6186]], "relaxed_in": "r²SCAN+rVV10", "starting_structure": "a guess, made by putting other elements into another crystal's structure, and relaxing or resizing it with learned potentials"}, "values": {"host_band_gap_eV": 1.53, "stable_charges": [1, -1], "transition_levels": [{"charges": "+1/-1", "above_valence_band_eV": 0.71, "below_conduction_band_eV": 0.82}]}, "ground_state": {"method": "r²SCAN+rVV10", "program": "our DFT code", "energy_above_hull_meV_per_atom": 25, "magnetic_order": "none"}, "notes_on_the_results": {"notes": ["VASP then ran DD-RSH-CAM on three of the defect's structures and on the perfect cell, with the atoms held. Those are the states that were stable in r²SCAN or might become so, and the hybrid hasn't tested any other charge. The valence-band top is the perfect cell's highest level, moved by r²SCAN's step from its k-point to the true top, and the gap of 1.5 eV is DD-RSH-CAM's by our DFT code. DD-RSH-CAM's share of exact exchange falls from 100% at short range to 10% at long range, which is the inverse of the crystal's electronic permittivity, and is half way between at 0.4 Å.", "As the Fermi level rises through the gap, the defect's charge goes from +1 to −1. (+1/−1) lies 0.71 eV above the valence-band top and 0.82 eV below the conduction-band bottom. It takes more than one electron at once (negative U), and there the charge 0 lies 0.67 eV higher by a hydrogen-like estimate.", "Counting from the valence-band top, the study from r²SCAN+rVV10's energies, in HSE06's gap of 1.4 eV, has (+1/−1) at 0.53 eV. That puts (+1/−1) 0.85 eV below HSE06's conduction-band bottom.", "At a charge of +1, it has 1 As at 1.51 Å. At a charge of −1, it has 1 Al at 1.67 Å.", "The remaining notes are on the crystal's structure and ground state.", "The crystal lies 25 meV per atom above another structure of this formula, one from Alexandria in space group I-42d.", "At its size, the gap in r²SCAN+rVV10 is typically 20 to 40% too narrow, by our tests, and can be under half the real one."]}, "run_times": {"this_property": ["Our DFT code, r²SCAN DFPT permittivity and Born charges with their ground state (4 atoms, 256 k-points, 1,372-point k-mesh for the density and further k-points of its own for the field's response): 79 s on 4 vCPUs (AMD EPYC).", "Our DFT code, RPA@r²SCAN dielectric matrix at one q-point with its ground state (4 atoms, 4 k-points, 908 empty bands, 150 eV screening cutoff): 7 s on 16 vCPUs (AMD EPYC).", "Our DFT code, DD-RSH-CAM single point (4 atoms, 196 k-points): 33 s on 16 vCPUs (AMD EPYC).", "Our DFT code, DD-RSH-CAM's screened stand-in single point with band energies (4 atoms, 196 k-points, bands at 1 k-point): 30 s on 16 vCPUs (AMD EPYC).", "Our DFT code, r²SCAN single point, 2 runs (4 atoms): 5 s (108 k-points) and 5 s (392 k-points) on 4 vCPUs (AMD EPYC).", "Our DFT code, r²SCAN single point with band energies, 3 runs (4 atoms): from 5 s (108 k-points, bands at 68 k-points) to 6 s (196 k-points, bands at 4 k-points) on 4 vCPUs (AMD EPYC), summing to 17 s.", "Our DFT code, HSE06 single point with band energies (4 atoms, 196 k-points, bands at 1 k-point): 26 s on 16 vCPUs (AMD EPYC).", "Our DFT code, r²SCAN DFPT Γ-point phonons, permittivity and Born charges with their ground state (4 atoms, 256 k-points, 1,372-point k-mesh for the density and further k-points of its own for the field's response): 38 s on 16 vCPUs (AMD EPYC).", "pydefect, finite-size charge corrections, 15 runs: 2 to 3 s each on 4 vCPUs (Intel Xeon), summing to 32 s.", "Its runs, timed or not, include those on the perfect crystal, and the semilocal search for the defect's structures."]}}